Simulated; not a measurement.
{"formula": "Ta6Ru5Pd", "space_group": "Immm", "property": "orbital make-up of the electronic states", "method": {"name": "r²SCAN, with Löwdin's projections of the states", "program": "our DFT code", "known_error": "In our tests on 61 crystals, our DFT code and VASP agreed within 0.05 eV on a centre and 1 point on a share nine times in ten, but another choice of orbitals often changes a share by 10 to 60% of itself, and typically moves a centre by 0.1 eV, or by 0.3 for an early metal's d and 0.7 for a metal's p."}, "notes": ["Our DFT code projects the states on free atoms' orbitals, made orthogonal by Löwdin's method, and our own script averages over energy, so counts and shares are approximate.", "A shell's centre is the mean energy of the middle 80% of its filled states, over all its element's atoms, and its marks are the means around their 10% and 90% points. Its count includes its share of the bonds, so a formally empty shell has one too.", "Energies are from the Fermi level, and states are counted down to −12 eV, or −17 for Ta 5d. A shell may have gaps between its marks, so its centre is a mean and needn't be a level. Weight in a distant band can pull a mark far out, and the centre too.", "Densities of states are of both spins, and are converged to about 5%, except beside narrow peaks and in dips. Those at the Fermi level are averaged over about 0.1 eV, so beside a steep edge they take in its tail.", "The rest of the states lies in shells that aren't named, such as most elements' outer s, or in no orbital, as between the atoms. Most metals' empty p shells aren't projected on, so their neighbours' counts and shares take in part of that weight.", "These states are calculated without spin–orbit coupling, which would split Ta 5d."], "values": {"filled_shells": {"Ta 5d": {"electrons_per_atom": 3.8, "centre_eV": -3.1, "lower_mark_eV": -5.4, "upper_mark_eV": -0.5}, "Ru 4d": {"electrons_per_atom": 7.3, "centre_eV": -3.2, "lower_mark_eV": -5.2, "upper_mark_eV": -1.3}, "Pd 4d": {"electrons_per_atom": 9.1, "centre_eV": -4.19, "lower_mark_eV": -5.6, "upper_mark_eV": -1.9}}, "states_at_the_fermi_level_per_eV_per_atom": 0.81, "mean_states_per_eV_per_atom_in_ranges_from_the_fermi_level": {"−1.5 to 0 eV": 0.63, "−0.3 to 0 eV": 0.76, "0 to 0.3 eV": 0.81, "0 to 1.5 eV": 0.92}, "shares_at_the_fermi_level_percent": {"Ta 5d": 56, "Ru 4d": 31, "Pd 4d": 3, "the rest": 11}, "states_at_the_fermi_level_per_eV_per_atom_of_its_element": {"Ta 5d": 0.9, "Ru 4d": 0.6, "Pd 4d": 0.26}}, "structure": {"cell": {"a": 4.236, "b": 7.033, "c": 12.736}, "sites": [["Ta", "4g", 0, 0.2387, 0], ["Ta", "8l", 0, 0.2554, 0.332], ["Ru", "2b", 0, 0.5, 0.5], ["Ru", "4i", 0, 0, 0.1727], ["Ru", "4j", 0.5, 0, 0.3427], ["Pd", "2c", 0.5, 0.5, 0]], "relaxed_in": "r²SCAN", "starting_structure": "a calculated one from the Alexandria database"}, "ground_state": {"method": "r²SCAN", "program": "our DFT code", "energy_above_hull_meV_per_atom": 105, "magnetic_order": "none"}, "notes_on_the_results": {"notes": ["Within 1.5 eV of the Fermi level the density of states, per eV and atom and averaged over about 0.1 eV, is highest (1.06) at +0.90 eV. Within 1.5 eV of the Fermi level it is lowest (0.37) at −1.00 eV."]}, "run_times": {"this_property": ["Our DFT code, r²SCAN single point with density of states (12 atoms, 9×9×9 k-mesh, 16×16×16 k-mesh for the density of states): 3.0 min on 16 vCPUs (Intel Xeon)."]}}